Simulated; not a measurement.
{"formula": "Ba2MnSi2O7", "space_group": "P-42_1m", "property": "infrared spectrum", "method": {"name": "r²SCAN+U (U = 1.7 eV on Mn), from the harmonic vibrations at Γ and the Born charges, with those charges from Berry phases, and with the electronic permittivity in HSE06", "program": "dft", "known_error": "In our tests of r²SCAN on 200 measured infrared and Raman lines of 41 crystals, half of the frequencies were within 1.6% and nine in ten within 7%, soft ones worst, but no intensity was compared with a measurement; none of those tests was on a magnet."}, "notes": ["In our tests HSE06's electronic permittivity was 5% below the measured one in MnO, and 7 to 25% below PBEsol+U's in four oxides.", "By symmetry, the optical modes are 10A1 + 7B1, seen in Raman spectra alone; 10B2 + 18E, seen in both Raman and infrared spectra; and 6A2, seen in neither.", "Only a few kinds of bond are examined in naming a mode's motion, so it may also stretch others.", "The lines are at their harmonic, transverse frequencies. Stability away from Γ wasn't calculated. Intensities are areas, averaged over directions and for a mole of the formula as it's written. A relative one has the largest as 100, and is null where symmetry forbids the line. Brackets give the direction of the field that is absorbed. Only the main shares of the kinetic energy are given.", "The remaining notes are on the crystal's structure and ground state.", "In our tests on oxides of divalent Mn or Ni, the gap in r²SCAN with a U was mostly too narrow, by up to 1.8 eV.", "r²SCAN+U can choose the wrong magnetic order, or give one to a crystal that really has none."], "caution": "Some of these results are doubtful; see the notes after them.", "values": {"infrared_active_lines": 28, "strongest_line_cm-1": 888, "its_intensity_km_per_mol": 1551, "total_intensity_km_per_mol": 7304, "highest_polar_longitudinal_frequency_cm-1": 1049, "lines": [{"frequency_cm-1": 60, "symmetry": "B1", "relative_intensity": null, "raman_active": true, "kinetic_energy": "Ba 91%"}, {"frequency_cm-1": 77, "symmetry": "E (⊥ c)", "relative_intensity": 0, "raman_active": true, "kinetic_energy": "Ba 73%, O 17%"}, {"frequency_cm-1": 88, "symmetry": "A1", "relative_intensity": null, "raman_active": true, "kinetic_energy": "Ba 99%"}, {"frequency_cm-1": 99, "symmetry": "A2", "relative_intensity": null, "raman_active": false, "kinetic_energy": "Ba 93%"}, {"frequency_cm-1": 101, "symmetry": "E (⊥ c)", "relative_intensity": 0, "raman_active": true, "kinetic_energy": "Ba 81%"}, {"frequency_cm-1": 115, "symmetry": "A1", "relative_intensity": null, "raman_active": true, "kinetic_energy": "Ba 92%"}, {"frequency_cm-1": 117, "symmetry": "E (⊥ c)", "relative_intensity": 10, "raman_active": true, "kinetic_energy": "Ba 33%, O 31%, Mn 24%"}, {"frequency_cm-1": 120, "symmetry": "B1", "relative_intensity": null, "raman_active": true, "kinetic_energy": "Mn 78%"}, {"frequency_cm-1": 131, "symmetry": "E (⊥ c)", "relative_intensity": 3, "raman_active": true, "kinetic_energy": "O 34%, Mn 29%, Ba 28%"}, {"frequency_cm-1": 132, "symmetry": "B2 (∥ c)", "relative_intensity": 5, "raman_active": true, "kinetic_energy": "Ba 60%, Mn 29%"}, {"frequency_cm-1": 137, "symmetry": "B1", "relative_intensity": null, "raman_active": true, "kinetic_energy": "O 79%"}, {"frequency_cm-1": 143, "symmetry": "A2", "relative_intensity": null, "raman_active": false, "kinetic_energy": "O 76%, Si 18%", "motion": "turns Si₂O₇ groups"}, {"frequency_cm-1": 153, "symmetry": "B2 (∥ c)", "relative_intensity": 0, "raman_active": true, "kinetic_energy": "Ba 57%, Mn 37%"}, {"frequency_cm-1": 170, "symmetry": "E (⊥ c)", "relative_intensity": 22, "raman_active": true, "kinetic_energy": "O 65%, Ba 18%"}, {"frequency_cm-1": 181, "symmetry": "E (⊥ c)", "relative_intensity": 0, "raman_active": true, "kinetic_energy": "O 78%, Mn 17%", "motion": "bends Si₂O₇ groups"}, {"frequency_cm-1": 185, "symmetry": "E (⊥ c)", "relative_intensity": 4, "raman_active": true, "kinetic_energy": "O 63%, Si 27%", "motion": "shifts Si₂O₇ groups"}, {"frequency_cm-1": 185, "symmetry": "A1", "relative_intensity": null, "raman_active": true, "kinetic_energy": "O 65%, Si 33%", "motion": "shifts Si₂O₇ groups"}, {"frequency_cm-1": 192, "symmetry": "B2 (∥ c)", "relative_intensity": 24, "raman_active": true, "kinetic_energy": "O 39%, Ba 24%, Si 20%", "motion": "shifts Si₂O₇ groups"}, {"frequency_cm-1": 215, "symmetry": "A1", "relative_intensity": null, "raman_active": true, "kinetic_energy": "O 86%", "motion": "bends Si₂O₇ groups"}, {"frequency_cm-1": 237, "symmetry": "A2", "relative_intensity": null, "raman_active": false, "kinetic_energy": "O 100%", "motion": "bends Si₂O₇ groups"}, {"frequency_cm-1": 244, "symmetry": "B2 (∥ c)", "relative_intensity": 0, "raman_active": true, "kinetic_energy": "O 91%", "motion": "bends Si₂O₇ groups"}, {"frequency_cm-1": 257, "symmetry": "B1", "relative_intensity": null, "raman_active": true, "kinetic_energy": "O 96%", "motion": "bends Si₂O₇ groups"}, {"frequency_cm-1": 258, "symmetry": "E (⊥ c)", "relative_intensity": 12, "raman_active": true, "kinetic_energy": "Mn 57%, O 32%"}, {"frequency_cm-1": 294, "symmetry": "A1", "relative_intensity": null, "raman_active": true, "kinetic_energy": "O 93%", "motion": "bends Si₂O₇ groups"}, {"frequency_cm-1": 307, "symmetry": "E (⊥ c)", "relative_intensity": 4, "raman_active": true, "kinetic_energy": "O 87%", "motion": "bends Si₂O₇ groups"}, {"frequency_cm-1": 316, "symmetry": "E (⊥ c)", "relative_intensity": 8, "raman_active": true, "kinetic_energy": "O 77%, Mn 17%", "motion": "bends Si₂O₇ groups"}, {"frequency_cm-1": 346, "symmetry": "B2 (∥ c)", "relative_intensity": 0, "raman_active": true, "kinetic_energy": "O 82%, Si 16%", "motion": "bends Si₂O₇ groups"}, {"frequency_cm-1": 379, "symmetry": "B1", "relative_intensity": null, "raman_active": true, "kinetic_energy": "O 88%", "motion": "bends Si₂O₇ groups"}, {"frequency_cm-1": 407, "symmetry": "E (⊥ c)", "relative_intensity": 34, "raman_active": true, "kinetic_energy": "O 89%", "motion": "bends Si₂O₇ groups"}, {"frequency_cm-1": 422, "symmetry": "A2", "relative_intensity": null, "raman_active": false, "kinetic_energy": "O 70%, Si 30%", "motion": "bends Si₂O₇ groups"}, {"frequency_cm-1": 437, "symmetry": "B1", "relative_intensity": null, "raman_active": true, "kinetic_energy": "O 62%, Si 36%", "motion": "bends Si₂O₇ groups"}, {"frequency_cm-1": 441, "symmetry": "B2 (∥ c)", "relative_intensity": 4, "raman_active": true, "kinetic_energy": "O 96%", "motion": "bends Si₂O₇ groups"}, {"frequency_cm-1": 446, "symmetry": "A2", "relative_intensity": null, "raman_active": false, "kinetic_energy": "O 89%", "motion": "bends Si₂O₇ groups"}, {"frequency_cm-1": 449, "symmetry": "A1", "relative_intensity": null, "raman_active": true, "kinetic_energy": "O 99%", "motion": "bends Si₂O₇ groups"}, {"frequency_cm-1": 463, "symmetry": "E (⊥ c)", "relative_intensity": 41, "raman_active": true, "kinetic_energy": "O 59%, Si 38%", "motion": "bends Si₂O₇ groups"}, {"frequency_cm-1": 514, "symmetry": "E (⊥ c)", "relative_intensity": 0, "raman_active": true, "kinetic_energy": "O 76%, Si 21%", "motion": "bends Si₂O₇ groups"}, {"frequency_cm-1": 538, "symmetry": "E (⊥ c)", "relative_intensity": 0, "raman_active": true, "kinetic_energy": "O 77%, Si 17%", "motion": "bends Si₂O₇ groups"}, {"frequency_cm-1": 558, "symmetry": "B2 (∥ c)", "relative_intensity": 20, "raman_active": true, "kinetic_energy": "O 80%, Si 18%", "motion": "bends Si₂O₇ groups"}, {"frequency_cm-1": 565, "symmetry": "A1", "relative_intensity": null, "raman_active": true, "kinetic_energy": "O 72%, Si 28%", "motion": "bends Si₂O₇ groups"}, {"frequency_cm-1": 629, "symmetry": "A1", "relative_intensity": null, "raman_active": true, "kinetic_energy": "Si 56%, O 44%", "motion": "stretches Si–O symmetrically"}, {"frequency_cm-1": 645, "symmetry": "B2 (∥ c)", "relative_intensity": 2, "raman_active": true, "kinetic_energy": "Si 54%, O 46%", "motion": "stretches Si–O symmetrically"}, {"frequency_cm-1": 817, "symmetry": "E (⊥ c)", "relative_intensity": 46, "raman_active": true, "kinetic_energy": "O 86%", "motion": "stretches Si–O"}, {"frequency_cm-1": 881, "symmetry": "B1", "relative_intensity": null, "raman_active": true, "kinetic_energy": "O 57%, Si 43%", "motion": "stretches Si–O antisymmetrically"}, {"frequency_cm-1": 885, "symmetry": "B2 (∥ c)", "relative_intensity": 2, "raman_active": true, "kinetic_energy": "O 76%, Si 24%", "motion": "stretches Si–O symmetrically"}, {"frequency_cm-1": 888, "symmetry": "E (⊥ c)", "relative_intensity": 100, "raman_active": true, "kinetic_energy": "O 55%, Si 45%", "motion": "stretches Si–O antisymmetrically"}, {"frequency_cm-1": 889, "symmetry": "A1", "relative_intensity": null, "raman_active": true, "kinetic_energy": "O 79%, Si 21%", "motion": "stretches Si–O symmetrically"}, {"frequency_cm-1": 954, "symmetry": "A2", "relative_intensity": null, "raman_active": false, "kinetic_energy": "O 58%, Si 41%", "motion": "stretches Si–O antisymmetrically"}, {"frequency_cm-1": 959, "symmetry": "E (⊥ c)", "relative_intensity": 16, "raman_active": true, "kinetic_energy": "O 63%, Si 37%", "motion": "stretches Si–O antisymmetrically"}, {"frequency_cm-1": 973, "symmetry": "B2 (∥ c)", "relative_intensity": 94, "raman_active": true, "kinetic_energy": "O 52%, Si 48%", "motion": "stretches Si–O antisymmetrically"}, {"frequency_cm-1": 979, "symmetry": "A1", "relative_intensity": null, "raman_active": true, "kinetic_energy": "O 54%, Si 46%", "motion": "stretches Si–O antisymmetrically"}, {"frequency_cm-1": 989, "symmetry": "E (⊥ c)", "relative_intensity": 18, "raman_active": true, "kinetic_energy": "O 78%, Si 22%", "motion": "stretches Si–O antisymmetrically"}]}, "structure": {"cell": {"a": 8.354, "c": 5.385}, "sites": [["Ba", "4e", 0.1655, 0.6655, 0.4902], ["Mn", "2a", 0, 0, 0], ["Si", "4e", 0.3652, 0.8652, 0.047], ["O", "2c", 0, 0.5, 0.86], ["O", "4e", 0.3603, 0.8603, 0.7492], ["O", "8f", 0.0768, 0.2006, 0.8158]], "relaxed_in": "r²SCAN+U (U = 1.7 eV on Mn)", "starting_structure": "a calculated one from the Open Quantum Materials Database"}, "ground_state": {"method": "r²SCAN+U", "program": "dft", "energy_above_hull_meV_per_atom": 0, "magnetic_order": "antiferromagnetic"}, "notes_on_the_results": {"notes": ["The second strongest line, at 973 cm⁻¹, is 94% as strong as the strongest, so a small error could make them change places.", "The Born charges, as means over directions and each element's atoms, are 2.65 for Ba, 2.11 for Mn, 2.98 for Si and −1.91 for O. A line's dipole needn't follow from the mean Born charges, since their principal values run from 1.45 to 2.44 for Mn and from −3.03 to −1.37 for O."]}, "run_times": {"this_property": ["r²SCAN+U finite-difference Γ-point phonons with their ground state (24 atoms, 24 k-points, spin-polarised): 88 s on one H100 GPU.", "r²SCAN+U single point with Berry-phase polarisation, 9 runs (24 atoms, 45 k-points, spin-polarised): 2.0 to 18 min each on 4 vCPUs, summing to 54 min.", "r²SCAN+U single point with Berry-phase polarisation, 15 runs (24 atoms, 45 k-points, spin-polarised): 49 s to 2.1 min each on 16 vCPUs, summing to 19 min.", "HSE06 single point (24 atoms, 8 k-points, spin-polarised): 33 s on 16 vCPUs (AMD EPYC).", "HSE06 DFPT permittivity and Born charges with their ground state (24 atoms, 8 k-points, spin-polarised): 6.0 min on 32 vCPUs (AMD EPYC).", "Together these used 12 vCPU-hours and 88 s of an H100."]}}